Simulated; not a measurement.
{"formula": "LaRu4P3", "space_group": "P4/mmm", "property": "optical response and colour of a metal", "method": {"name": "r²SCAN", "program": "dft", "known_error": "In our tests on 21 metals, its reflectance near 633 nm missed the measured one by 4 percentage points in the median, but by 19 to 28 in copper, TiN and AuAl₂, and in an earlier test by 38 in VN."}, "notes": ["The spectrum is that of independent particles, without local fields or spin–orbit coupling. The free electrons' damping isn't calculated, but taken as 0.1 eV. The transitions between bands are smeared by 0.1 eV, and their lifetimes, which would smooth peaks and dips, are left out.", "A reflectance is a flat surface's at normal incidence, and the colour is that of its mirror reflection in daylight. They and ε are means over polarisations. The film is free-standing and has that mean ε, and the sunlight is AM1.5G. The sphere is far smaller than the wavelength, and a value for a range is a mean over photon energy. The dip is the lowest clear local minimum from 390 to 750 nm, and its place is only rough.", "r²SCAN misplaces the f levels of La, so the transitions from or to them are unreliable.", "The lowest plasmon is taken as the first energy at which ε₁ rises through zero with an ε₂ under 2, or under 5 if that zero is sharp. The strongest peak of energy loss can lie far higher. Over 8 eV ε₁ often grazes zero, so the plasmon can be many eV wide, and another zero could have counted. Its energy hasn't been tested against measurement."], "structure": {"cell": {"a": 4.007, "c": 8.052}, "sites": [["La", "1a", 0, 0, 0], ["Ru", "4i", 0, 0.5, 0.3283], ["P", "1b", 0, 0, 0.5], ["P", "2h", 0.5, 0.5, 0.1933]], "relaxed_in": "r²SCAN", "starting_structure": "a calculated one from the Alexandria database"}, "values": {"unscreened_plasma_energy_of_free_electrons_eV": 4.29, "least_unscreened_plasma_energy_over_polarisations_eV": 3.78, "polarisation_of_plasmon_and_onset": "across c", "lowest_plasmon_eV": 20.37, "interband_onset_eV": null, "reflectance_percent": {"450 nm": 48, "550 nm": 47, "633 nm": 43, "650 nm": 44}, "permittivity_at_633_nm": {"ε1": 4.1, "ε2": 13}, "dip_in_reflectance": {"wavelength_nm": 620, "reflectance_percent": 43}, "interband_ε2": {"0.5 eV": 47, "0.75 eV": 50, "1 eV": 34, "1.25 eV": 21, "1.5 eV": 17, "2 eV": 13, "3 eV": 14, "5 eV": 7.9}, "colour_CIELAB": {"L*": 73, "a*": -1, "b*": -2, "C*": 2}, "sunlight_absorbed_by_an_opaque_piece_percent": 44, "daylight_through_a_10_nm_film_percent": 29, "width_of_hyperbolic_range_eV": 0.0, "absorption_of_a_small_sphere_in_water_um2_per_um3": {"400 to 700 nm": 15, "700 to 1350 nm": 7.2}, "mean_interband_ε2_from_800_to_2500_nm": 33}, "ground_state": {"method": "r²SCAN", "program": "dft", "energy_above_hull_meV_per_atom": 39, "magnetic_order": "none"}, "notes_on_the_results": {"notes": ["The free electrons' plasma energy is 4.29 eV (4.5 across c and 3.8 along c). The plasmon is given for light polarised across c, where the crystal conducts best. That polarisation's ε₁ first rises through zero at 1.56 eV, but with an ε₂ of 13 that is too damped to count as a plasmon. The lowest zero that is sharp, or has little loss, is the plasmon at 20.37 eV.", "Up to 8 eV, the mean ε₂ of the transitions between bands has local peaks of 17 at 2.6 eV and 11 at 5.9 eV. For light polarised across c, the ε₂ of the transitions between bands is already over 1 at 0.3 eV, the lowest energy that is looked at, so no onset is given. A clear window, in which it stays under 1 just above the plasmon, is looked for only where the plasmon lies under 5 eV.", "At 633 nm, by axis, ε is 6.6 + 13i across c and −0.91 + 12i along c. Depending on the polarisation, it reflects 42% across c and 46% along c, a contrast of 5 points by the unrounded values.", "Between 0.5 and 5 eV, a small sphere of it in water absorbs with its most prominent peak at 4.80 eV, where its cross-section for each volume is 48 μm² per μm³ and ε is 0.62 + 6.3i for the polarisation that absorbs most. The sphere's plasmon needs ε₁ near −3.5 and a small ε₂.", "From 3.35 eV to 3.93 eV, ε₁ is negative for one polarisation and positive for another, and that is the widest of several such stretches. But to count as hyperbolic it has to be larger in size than ε₂ in both, and no such range is 0.05 eV wide. Within that stretch it comes nearest at 3.64 eV, where ε is 2.1 + 12i across c and −0.79 + 9.5i along c."]}, "run_times": {"this_property": ["r²SCAN single point with independent-particle optics (8 atoms, 486 k-points, 119 bands, k·p interpolation between the k-points): 45 s on 4 vCPUs (AMD EPYC)."]}}